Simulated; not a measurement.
{"formula": "Au8Zn", "space_group": "Immm", "property": "electric field gradients and quadrupole couplings", "method": {"name": "r²SCAN", "program": "dft", "known_error": "These runs use's own PAW data, which differ from the ground state's."}, "notes": ["The gradients are for atoms at rest. Vzz is the tensor's principal value of largest size. A coupling is the size of eQVzz/h, for the isotope's tabulated quadrupole moment Q (Stone, IAEA, INDC(NDS)-0833, 2021). A site's number counts its element's sites in the structure's order.", "Spin–orbit coupling is left out, which can move the gradients at and beside Au. In our tests it moved some heavy elements' by next to nothing, and Bi's in Bi₂Se₃ by over half."], "caution": "Some of these results are doubtful; see the notes after them.", "structure": {"cell": {"a": 4.077, "b": 8.688, "c": 8.721}, "sites": [["Au", "4g", 0, 0.3296, 0], ["Au", "4i", 0, 0, 0.3296], ["Au", "8l", 0, 0.3376, 0.3378], ["Zn", "2a", 0, 0, 0]], "relaxed_in": "r²SCAN", "starting_structure": "a calculated one from the Alexandria database"}, "values": {"sites": {"Au1": {"Vzz_1e21_V_per_m2": 4.97, "asymmetry": 0.47, "Vzz_axis": "along b (along its bonds to Au and Zn)", "isotope": "197Au", "quadrupole_coupling_size_MHz": 65.7, "highest_NQR_line_MHz": 34.0}, "Au2": {"Vzz_1e21_V_per_m2": 5.12, "asymmetry": 0.37, "Vzz_axis": "along c (along its bonds to Au and Zn)", "isotope": "197Au", "quadrupole_coupling_size_MHz": 67.7, "highest_NQR_line_MHz": 34.6}, "Au3": {"Vzz_1e21_V_per_m2": -6.28, "asymmetry": 0.23, "Vzz_axis": "at 44° to its shortest bond (to Au)", "isotope": "197Au", "quadrupole_coupling_size_MHz": 83.1, "highest_NQR_line_MHz": 41.9}, "Zn": {"Vzz_1e21_V_per_m2": -0.36, "asymmetry": 0.27, "isotope": "67Zn", "quadrupole_coupling_size_MHz": 1.07, "highest_NQR_line_MHz": 0.318}}}, "ground_state": {"method": "r²SCAN", "program": "dft", "energy_above_hull_meV_per_atom": 7, "magnetic_order": "none"}, "notes_on_the_results": {"notes": ["By Löwdin's projections in the DFT code, Au1's d orbitals hold 9.78 electrons, and dxy + dx²−y² − (dxz + dyz)/2 − dz² is 0.00, with z along the axis of Vzz; Au2's d orbitals hold 9.78 electrons, and dxy + dx²−y² − (dxz + dyz)/2 − dz² is 0.00, with z along the axis of Vzz; Au3's d orbitals hold 9.78 electrons, and dxy + dx²−y² − (dxz + dyz)/2 − dz² is +0.01, with z along the axis of Vzz. These counts move charge from anions to cations, so they compare only between sites with like neighbours, and to about 0.03 electron. A positive imbalance makes Vzz more positive, but uneven p orbitals, which aren't counted, often outweigh it.", "The gradient at Au1, Au2 and Au3 is less sure than the known error says. Those of linear gold(I) were 11 to 38% too small, and those of square-planar gold(III) up to 1.9 mm/s off, most of all where the measured one is near zero.", "At Zn, a coarser mesh of k-points may change the gradient by up to a quarter, or by 0.04 × 10²¹ V/m² where it is small.", "The remaining notes are on the crystal's structure and ground state.", "The crystal's structure is within 0.1 Å of space group I4/mmm.", "The crystal's relaxation began in space group C2/m with 9 atoms in the primitive cell, and ended within 0.03 Å of the higher symmetry of space group Immm."]}, "run_times": {"this_property": ["r²SCAN single point with electric field gradients (9 atoms, 2,560 k-points): 56 s on 16 vCPUs (Intel Xeon).", "r²SCAN single point with electric field gradients on a coarser k-mesh as a check (9 atoms, 1,296 k-points): 45 s on 16 vCPUs (Intel Xeon).", "r²SCAN single point (9 atoms, 600 k-points): 19 s on 16 vCPUs (AMD EPYC).", "Together these used 32 vCPU-minutes."]}}